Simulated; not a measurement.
{"formula": "BaCaZnP2", "space_group": "Cmc2_1", "property": "surface energy and band edges", "of": {"face": "(0 2 1)", "terminations": ["BaP, with Ca at 0.28 Å beneath it as cut", "CaP, with Zn at 0.39 Å beneath it as cut"]}, "method": {"name": "r²SCAN+rVV10 on a slab", "program": "dft"}, "notes": ["The cut breaks 6.5 Ca–P (2.83 to 2.95 Å), 4.4 Ba–P (3.20 Å) and 2.2 Zn–P (2.57 Å) bonds per nm², besides 4.4 Ba–P (3.92 Å) contacts, for the two new faces together.", "The slab's two sides differ, so its energy and stress are their means, and any pair of numbers is in the order of the terminations.", "The slab is bare and stoichiometric. A learned potential (PET-OMat) chose its cut."], "caution": "Some of these results are doubtful; see the notes after them.", "structure": {"cell": {"a": 4.205, "b": 16.826, "c": 6.932}, "sites": [["Ba", "4a", 0, 0.2021, 0], ["Ca", "4a", 0, 0.0251, 0.2988], ["Zn", "4a", 0, 0.4114, 0.1404], ["P", "4a", 0, 0.1563, 0.5543], ["P", "4a", 0, 0.446, 0.5078]], "relaxed_in": "r²SCAN+rVV10", "starting_structure": "a calculated one from the Open Quantum Materials Database", "slab": {"atoms": 40, "thickness_A": 21.4, "surface_cell": {"a": 4.2, "b": 11.1, "gamma": 100.9}}}, "values": {"mean_surface_energy_J_per_m2": null, "ionisation_energy_eV": null, "electron_affinity_eV": null}, "ground_state": {"method": "r²SCAN+rVV10", "program": "dft", "energy_above_hull_meV_per_atom": 0, "magnetic_order": "none"}, "notes_on_the_results": {"notes": ["As cut, the slab has an electric field inside, from a polar cut or from charge that passes between its sides, and it wasn't relaxed. Another termination of this face needn't have one. Such a field tilts a slab's levels, and makes its energy depend on its thickness. So its figures are unreliable, and none is given as a value.", "The remaining notes are on the crystal's structure and ground state.", "At its size, the gap in r²SCAN+rVV10 is typically 20 to 40% too narrow, by our tests, and can be under half the real one."], "on_the_method": {"known_error": "None applies, since it gives no value."}}, "run_times": {"this_property": ["The learned potential PET-OMat, first guess at the structure, which DFT may not use (10 atoms): 12 s on 4 vCPUs (AMD EPYC).", "The learned potential PET-OMat, screening and relaxations of candidate slabs, 4 runs (at most 128 atoms): from 41 s (1 face) to 4.8 min (13 faces) on 16 vCPUs (AMD EPYC), summing to 8.2 min.", "r²SCAN+rVV10 single point, 16 runs: from 13 s (10 atoms, 160 k-points) to 3.4 min (60 atoms, 49 k-points, cell with vacuum) on 16 vCPUs (AMD EPYC), summing to 16 min.", "r²SCAN+rVV10 single point, 4 runs: from 21 s (10 atoms, 140 k-points) to 30 s (10 atoms, 147 k-points) on 4 vCPUs (AMD EPYC), summing to 98 s.", "r²SCAN+rVV10 relaxation in a fixed cell, 4 runs (cell with vacuum): from 14 s (20 atoms, 24 k-points, 4 steps) to 1.9 min (80 atoms, 8 k-points, 6 steps) on 16 vCPUs (AMD EPYC), summing to 3.7 min.", "r²SCAN+rVV10 single point with band energies, 2 runs (cell with vacuum): 51 s (30 atoms, 35 k-points, bands at 26 k-points) and 1.9 min (80 atoms, 10 k-points, bands at 14 k-points) on 16 vCPUs (AMD EPYC).", "r²SCAN+rVV10 single point with band energies, 2 runs (10 atoms, bands at 1 k-point): 12 s (80 k-points) and 16 s (135 k-points) on 4 vCPUs (AMD EPYC).", "HSE06 single point (10 atoms, 80 k-points): 27 s on 16 vCPUs (AMD EPYC).", "HSE06 single point, 2 runs (cell with vacuum): 38 s (20 atoms, 12 k-points) and 2.4 min (50 atoms, 3 k-points) on 16 vCPUs (AMD EPYC).", "Together these used 9.1 vCPU-hours.", "These runs were for 5 cuts of its faces together."]}}